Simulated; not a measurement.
{"series": "recombinative desorption, as the reaction changes (crystal: AlSb; face: (110); cover of the other sites: none; site: two top atoms that face each other across a trough)", "what_changes": "the reaction", "about": "These values are gathered from the members' own records, and the series may have further members that aren't given here. A pair of members is compared in the methods that have both. The methods disagree on it if two put it in opposite orders, each by more than any stated margin, and it's otherwise too close to tell if one is within that margin. Signs are counted likewise. A percentage is null where the mean size is within the margin. Agreement between methods doesn't show that they're right.", "quantities": [{"quantity": "the barrier from the lowest earlier minimum on the surface to the saddle, in eV", "methods_and_checks": ["Plane-wave PAW DFT on slabs in the DFT code, with no zero-point terms. A learned potential proposed the structures, r²SCAN+rVV10 converged them, and any other method is a single point on those. This sort of step missed our check against measurements. Against 6 measured barriers to the desorption of H₂ from Si, Ge and diamond, and of HCl and HBr from Ge, with zero-point terms added and the lowest of our mechanisms for each, r²SCAN+rVV10 was off by 0.33 eV on average (15% of their mean size), and too high in 4. On the same structures the error was 0.34 eV (15%) in HSE06-D3(BJ), 0.43 eV (19%) in rev-vdW-DF2, 0.49 eV (21%) in RPBE. Of 8 differences over 0.3 eV between those cases, r²SCAN+rVV10 had the right sign in 8, and was off by 0.63 eV (39%) on average. Most of the references rest on desorption peaks with an assumed prefactor, and are uncertain by about 15%. The largest misses, on diamond, are each for one mechanism. RPBE has no dispersion term, so can put a state that dispersion binds, as it does a large adsorbed molecule, far too high. The methods' agreement is therefore also counted without it."], "members": [{"member": "CH₃* + H* → CH₄(g), at two top atoms that face each other across a trough (Al–CH₃ and Sb–H)", "r²SCAN+rVV10": 1.02, "HSE06-D3(BJ)": 1.09, "rev-vdW-DF2": 0.99, "RPBE": 1.09, "ωB97M-V": 1.36}, {"member": "Cl* + H* → HCl(g), at two top atoms that face each other across a trough (Al–Cl and Sb–H)", "note": "The path rises with no saddle."}, {"member": "C₂H₅* + H* → C₂H₆(g), at two top atoms that face each other across a trough (Al–C₂H₅ and Sb–H)", "r²SCAN+rVV10": 0.91, "HSE06-D3(BJ)": 0.98, "rev-vdW-DF2": 0.89, "RPBE": 0.99, "ωB97M-V": 1.26}, {"member": "H* + H* → H₂(g), at two top atoms that face each other across a trough (Al–H and Sb–H)", "r²SCAN+rVV10": 0.63, "HSE06-D3(BJ)": 0.72, "rev-vdW-DF2": 0.54, "RPBE": 0.56, "ωB97M-V": 0.99}], "agreement": {"margin": 0.03, "all methods but RPBE": {"on_each_member's_sign": {"agree": 3, "disagree": 0}, "on_each_pair's_order": {"agree": 3, "disagree": 0}}, "all methods": {"on_each_member's_sign": {"agree": 3, "disagree": 0}, "on_each_pair's_order": {"agree": 3, "disagree": 0}}, "HSE06-D3(BJ) against r²SCAN+rVV10": {"on_each_member's_sign": {"agree": 3, "disagree": 0}, "on_each_pair's_order": {"agree": 3, "disagree": 0}, "mean_difference": 0.0767, "mean_absolute_difference_as_percent_of_the_mean_size": 9.0, "mean_absolute_difference_in_changes_between_members_as_percent_of_their_mean_size": 5.1}, "rev-vdW-DF2 against r²SCAN+rVV10": {"on_each_member's_sign": {"agree": 3, "disagree": 0}, "on_each_pair's_order": {"agree": 3, "disagree": 0}, "mean_difference": -0.0467, "mean_absolute_difference_as_percent_of_the_mean_size": 5.5, "mean_absolute_difference_in_changes_between_members_as_percent_of_their_mean_size": 17.9}, "ωB97M-V against r²SCAN+rVV10": {"on_each_member's_sign": {"agree": 3, "disagree": 0}, "on_each_pair's_order": {"agree": 3, "disagree": 0}, "mean_difference": 0.35, "mean_absolute_difference_as_percent_of_the_mean_size": 41.0, "mean_absolute_difference_in_changes_between_members_as_percent_of_their_mean_size": 5.1}, "RPBE against r²SCAN+rVV10": {"on_each_member's_sign": {"agree": 3, "disagree": 0}, "on_each_pair's_order": {"agree": 3, "disagree": 0}, "mean_difference": 0.0267, "mean_absolute_difference_as_percent_of_the_mean_size": 8.6, "mean_absolute_difference_in_changes_between_members_as_percent_of_their_mean_size": 38.5}}}, {"quantity": "the largest rise on the whole way from the reactants to the products, any desorption included, in eV", "methods_and_checks": ["Plane-wave PAW DFT on slabs in the DFT code, with no zero-point terms. A learned potential proposed the structures, r²SCAN+rVV10 converged them, and any other method is a single point on those. This sort of step missed our check against measurements. Against 6 measured barriers to the desorption of H₂ from Si, Ge and diamond, and of HCl and HBr from Ge, with zero-point terms added and the lowest of our mechanisms for each, r²SCAN+rVV10 was off by 0.33 eV on average (15% of their mean size), and too high in 4. On the same structures the error was 0.34 eV (15%) in HSE06-D3(BJ), 0.43 eV (19%) in rev-vdW-DF2, 0.49 eV (21%) in RPBE. Of 8 differences over 0.3 eV between those cases, r²SCAN+rVV10 had the right sign in 8, and was off by 0.63 eV (39%) on average. Most of the references rest on desorption peaks with an assumed prefactor, and are uncertain by about 15%. The largest misses, on diamond, are each for one mechanism. RPBE has no dispersion term, so can put a state that dispersion binds, as it does a large adsorbed molecule, far too high. The methods' agreement is therefore also counted without it."], "members": [{"member": "CH₃* + H* → CH₄(g), at two top atoms that face each other across a trough (Al–CH₃ and Sb–H)", "r²SCAN+rVV10": 1.02, "HSE06-D3(BJ)": 1.09, "rev-vdW-DF2": 0.99, "RPBE": 1.09, "ωB97M-V": 1.36}, {"member": "Cl* + H* → HCl(g), at two top atoms that face each other across a trough (Al–Cl and Sb–H)", "note": "No saddle was found. Its own record lists a doubt.", "r²SCAN+rVV10": 1.37, "HSE06-D3(BJ)": 1.39, "rev-vdW-DF2": 1.24, "RPBE": 0.86, "ωB97M-V": 1.39}, {"member": "C₂H₅* + H* → C₂H₆(g), at two top atoms that face each other across a trough (Al–C₂H₅ and Sb–H)", "r²SCAN+rVV10": 0.91, "HSE06-D3(BJ)": 0.98, "rev-vdW-DF2": 0.89, "RPBE": 0.99, "ωB97M-V": 1.26}, {"member": "H* + H* → H₂(g), at two top atoms that face each other across a trough (Al–H and Sb–H)", "r²SCAN+rVV10": 0.63, "HSE06-D3(BJ)": 0.72, "rev-vdW-DF2": 0.54, "RPBE": 0.56, "ωB97M-V": 0.99}], "agreement": {"margin": 0.03, "all methods but RPBE": {"on_each_member's_sign": {"agree": 4, "disagree": 0}, "on_each_pair's_order": {"agree": 5, "disagree": 0, "too_close_to_tell": 1}}, "all methods": {"on_each_member's_sign": {"agree": 4, "disagree": 0}, "on_each_pair's_order": {"agree": 4, "disagree": 2}}, "HSE06-D3(BJ) against r²SCAN+rVV10": {"on_each_member's_sign": {"agree": 4, "disagree": 0}, "on_each_pair's_order": {"agree": 6, "disagree": 0}, "mean_difference": 0.0625, "mean_absolute_difference_as_percent_of_the_mean_size": 6.4, "mean_absolute_difference_in_changes_between_members_as_percent_of_their_mean_size": 9.0}, "rev-vdW-DF2 against r²SCAN+rVV10": {"on_each_member's_sign": {"agree": 4, "disagree": 0}, "on_each_pair's_order": {"agree": 6, "disagree": 0}, "mean_difference": -0.0675, "mean_absolute_difference_as_percent_of_the_mean_size": 6.9, "mean_absolute_difference_in_changes_between_members_as_percent_of_their_mean_size": 16.7}, "ωB97M-V against r²SCAN+rVV10": {"on_each_member's_sign": {"agree": 4, "disagree": 0}, "on_each_pair's_order": {"agree": 5, "disagree": 0, "too_close_to_tell": 1}, "mean_difference": 0.267, "mean_absolute_difference_as_percent_of_the_mean_size": 27.2, "mean_absolute_difference_in_changes_between_members_as_percent_of_their_mean_size": 44.2}, "RPBE against r²SCAN+rVV10": {"on_each_member's_sign": {"agree": 4, "disagree": 0}, "on_each_pair's_order": {"agree": 4, "disagree": 2}, "mean_difference": -0.108, "mean_absolute_difference_as_percent_of_the_mean_size": 18.6, "mean_absolute_difference_in_changes_between_members_as_percent_of_their_mean_size": 82.0}}}, {"quantity": "the reaction energy, in eV", "methods_and_checks": ["Plane-wave PAW DFT on slabs in the DFT code, with no zero-point terms. A learned potential proposed the structures, r²SCAN+rVV10 converged them, and any other method is a single point on those. This sort of step missed our check against measurements. Against 6 measured barriers to the desorption of H₂ from Si, Ge and diamond, and of HCl and HBr from Ge, with zero-point terms added and the lowest of our mechanisms for each, r²SCAN+rVV10 was off by 0.33 eV on average (15% of their mean size), and too high in 4. On the same structures the error was 0.34 eV (15%) in HSE06-D3(BJ), 0.43 eV (19%) in rev-vdW-DF2, 0.49 eV (21%) in RPBE. Of 8 differences over 0.3 eV between those cases, r²SCAN+rVV10 had the right sign in 8, and was off by 0.63 eV (39%) on average. Most of the references rest on desorption peaks with an assumed prefactor, and are uncertain by about 15%. The largest misses, on diamond, are each for one mechanism. RPBE has no dispersion term, so can put a state that dispersion binds, as it does a large adsorbed molecule, far too high. The methods' agreement is therefore also counted without it."], "members": [{"member": "CH₃* + H* → CH₄(g), at two top atoms that face each other across a trough (Al–CH₃ and Sb–H)", "r²SCAN+rVV10": -0.5, "HSE06-D3(BJ)": -0.46, "rev-vdW-DF2": -0.55, "RPBE": -0.93, "ωB97M-V": -0.44}, {"member": "Cl* + H* → HCl(g), at two top atoms that face each other across a trough (Al–Cl and Sb–H)", "note": "Its own record lists a doubt.", "r²SCAN+rVV10": 1.37, "HSE06-D3(BJ)": 1.39, "rev-vdW-DF2": 1.24, "RPBE": 0.86, "ωB97M-V": 1.39}, {"member": "C₂H₅* + H* → C₂H₆(g), at two top atoms that face each other across a trough (Al–C₂H₅ and Sb–H)", "r²SCAN+rVV10": -0.53, "HSE06-D3(BJ)": -0.46, "rev-vdW-DF2": -0.56, "RPBE": -1.06, "ωB97M-V": -0.46}, {"member": "H* + H* → H₂(g), at two top atoms that face each other across a trough (Al–H and Sb–H)", "r²SCAN+rVV10": -0.28, "HSE06-D3(BJ)": -0.24, "rev-vdW-DF2": -0.35, "RPBE": -0.52, "ωB97M-V": -0.23}], "agreement": {"margin": 0.03, "all methods but RPBE": {"on_each_member's_sign": {"agree": 4, "disagree": 0}, "on_each_pair's_order": {"agree": 5, "disagree": 0, "too_close_to_tell": 1}}, "all methods": {"on_each_member's_sign": {"agree": 4, "disagree": 0}, "on_each_pair's_order": {"agree": 5, "disagree": 0, "too_close_to_tell": 1}}, "HSE06-D3(BJ) against r²SCAN+rVV10": {"on_each_member's_sign": {"agree": 4, "disagree": 0}, "on_each_pair's_order": {"agree": 5, "disagree": 0, "too_close_to_tell": 1}, "mean_difference": 0.0425, "mean_absolute_difference_as_percent_of_the_mean_size": 6.3, "mean_absolute_difference_in_changes_between_members_as_percent_of_their_mean_size": 2.5}, "rev-vdW-DF2 against r²SCAN+rVV10": {"on_each_member's_sign": {"agree": 4, "disagree": 0}, "on_each_pair's_order": {"agree": 5, "disagree": 0, "too_close_to_tell": 1}, "mean_difference": -0.07, "mean_absolute_difference_as_percent_of_the_mean_size": 10.4, "mean_absolute_difference_in_changes_between_members_as_percent_of_their_mean_size": 5.4}, "ωB97M-V against r²SCAN+rVV10": {"on_each_member's_sign": {"agree": 4, "disagree": 0}, "on_each_pair's_order": {"agree": 5, "disagree": 0, "too_close_to_tell": 1}, "mean_difference": 0.05, "mean_absolute_difference_as_percent_of_the_mean_size": 7.5, "mean_absolute_difference_in_changes_between_members_as_percent_of_their_mean_size": 2.7}, "RPBE against r²SCAN+rVV10": {"on_each_member's_sign": {"agree": 4, "disagree": 0}, "on_each_pair's_order": {"agree": 5, "disagree": 0, "too_close_to_tell": 1}, "mean_difference": -0.428, "mean_absolute_difference_as_percent_of_the_mean_size": 63.8, "mean_absolute_difference_in_changes_between_members_as_percent_of_their_mean_size": 16.0}}}]}